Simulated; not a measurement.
{"material": "amorphous SiO₂/largely crystalline HfO₂ with an oxide layer of 50% Ra and 50% Zr, at 10.9×10¹⁴ cations/cm²", "family": "thinner and thicker dipole layers between amorphous silica and largely crystalline hafnia", "design": {"dopant": "Ra", "codopant": "Zr", "share": 50, "cations": 12}, "added_cations_1e14_per_cm2": {"Ra": 5.44, "Zr": 5.44}, "method": "Learned potentials made this structure. NEP89 quenched the two films, and PET-MAD relaxed them, and then, with every mass set to 25 u, melted the middle of the stack at 5000 K, held it at 3200 K for 4.5 ps, cooled it to 1400 K in 9 ps and then to 100 K, and relaxed it. r²SCAN at 500 eV (PAW, Γ point, dipole correction) then relaxed it for up to 12 steps, towards 0.12 eV/Å. Atoms tagged 0 stayed where the potentials put them, and those tagged 2 moved as one body. The undoped stacks' and crystalline oxides' values were calculated beforehand in the DFT code, with the same PAW files. A threshold shift is the vacuum step of a blank, which is the same stack with a layer of HfO₂, less this stack's. The blank's layer has as many cations as this one. What HSE06 adds to the blank is taken from a blank with eight. No cell was tested for whether bonds still join the silica to the hafnia.", "check_against_measurements": "At this dose the method failed its check. With La, Al and Y, mean shifts from the blank were 0.37 V off, where predicting no shift gives 0.29, though the three came out in the measured order. From the stack with no layer, which wasn't the check's zero, they were 0.20 V off. The measured values were interpolated or scaled from other doses, and the other elements and quantities are unchecked at this one. No measured shift was compared for Ra. No measured shift was compared for Zr.", "limits": "There is no silicon channel, gate metal or fixed charge, and the layer was put at the interface by hand. The potentials have no explicit long-range electrostatics. PET-MAD's energies favour large dipoles more than r²SCAN's do, so it probably exaggerates differences between layers. The slab's free faces can set its gap. The melt's height is fixed by an assumed volume for each oxide, which the added thickness mostly repeats.", "note": "This is one small glass. Its step scatters from glass to glass by 0.6 to 1.2 V, depending on the layer, so only the mean of many is a prediction. A state's shares are as the DFT code divides it among the atoms, and another division would give other shares.", "zero_of_the_shifts": "The blank only adds HfO₂ to HfO₂, which should shift nothing, yet its vacuum step lies 0.41 ± 0.05 V from that of the stack with no layer, for an unknown cause. So the zero of these shifts is unsure by about that much, and those from the blank were mostly more negative than the measured ones.", "threshold_shift_of_all_cells_V": {"mean": -0.946, "standard_error": 0.072, "cells": 127, "mean_from_the_stack_with_no_layer": -0.534}, "r2SCAN": {"vacuum_step_hafnia_less_silica_eV": -1.133, "slab_gap_eV": 3.627, "highest_filled_state_shares": {"Si": 0.01, "O": 0.94, "Hf": 0.0, "Zr": 0.02, "Ra": 0.03}, "lowest_empty_state_shares": {"Si": 0.0, "O": 0.41, "Hf": 0.57, "Zr": 0.01, "Ra": 0.01}, "threshold_shift_V": -0.982, "largest_force_left_eV_per_angstrom": 0.107, "dopants": {"Ra": {"effective_coordination_number": 6.12, "oxygen_bond_angstrom": 2.8, "share_of_its_oxygens_on_Si": 0.39, "share_of_its_oxygens_on_Hf": 0.45}, "Zr": {"effective_coordination_number": 5.23, "oxygen_bond_angstrom": 2.073, "share_of_its_oxygens_on_Si": 0.46, "share_of_its_oxygens_on_Hf": 0.35}}, "Si_O_Si_bridges": 42, "oxygens_on_one_Si": 13, "O_O_bonds": 0}, "structure_from_the_learned_potentials": {"cell_angstrom": [10.5, 10.5, 31.0], "elements": "Si O Si O Si O Si Si O O O Si O Si O O O Si O O O O Si O Si O O O O Si O O O O O O Si Si Si Si Si O O O O O Si O O O O O O O O O Si O O O Si Si O O O Si O Si O O Si Si O O Hf Hf O O Hf O Hf O O O O Hf Hf O Hf O Hf O O Hf O O O O O Hf O Hf O O O O Hf O O O O Hf O O Hf O O Hf Hf O O Hf O Hf Hf O Hf O O O Hf O O O Hf O O O O O O Hf Hf O O O O O Zr O O Ra O Zr O O O O Ra O O O O Ra O Ra Ra Zr Zr Ra Zr O Zr O", "tags": "010100001111110111111101100110010010111010000111100000100001010011010010121221122121122112221112211121211111221211112211122212121221221222121222111111111111111111111111111111", "positions_angstrom": [[3.743, 9.258, 7.246], [4.268, 1.231, 10.817], [0.996, 9.025, 6.404], [10.024, 2.92, 13.637], [5.669, 6.847, 7.412], [3.729, 0.395, 7.459], [1.188, 6.043, 6.085], [9.689, 3.949, 5.853], [8.169, 7.778, 10.727], [4.208, 7.882, 14.341], [0.841, 7.693, 12.757], [8.716, 1.477, 9.308], [1.383, 7.569, 10.214], [1.452, 3.839, 10.782], [6.398, 7.084, 8.837], [1.002, 9.246, 14.898], [2.863, 8.838, 17.315], [7.214, 3.718, 10.931], [0.356, 4.36, 9.728], [0.344, 1.288, 15.76], [5.644, 3.454, 10.688], [8.329, 2.866, 10.097], [3.985, 4.706, 6.206], [0.738, 10.46, 12.537], [0.295, 2.742, 15.049], [5.349, 4.508, 5.28], [6.988, 3.467, 7.114], [6.363, 9.917, 10.48], [6.414, 8.481, 12.995], [10.188, 5.199, 8.519], [9.614, 4.097, 7.481], [9.416, 0.564, 10.568], [8.946, 6.193, 8.804], [3.477, 3.138, 6.445], [1.572, 5.224, 11.74], [4.702, 2.614, 8.526], [5.256, 0.08, 11.408], [0.304, 9.094, 13.452], [4.367, 2.695, 10.089], [4.295, 1.884, 7.142], [6.36, 2.152, 13.44], [2.595, 9.152, 6.096], [4.532, 5.652, 7.456], [8.241, 4.316, 5.148], [0.747, 9.041, 8.015], [3.011, 3.562, 10.362], [1.761, 6.921, 11.668], [1.5, 10.288, 10.106], [9.194, 9.12, 13.317], [8.18, 1.117, 6.11], [0.695, 7.567, 5.738], [9.844, 1.242, 8.119], [0.072, 10.287, 5.916], [0.232, 5.026, 5.267], [9.684, 3.613, 16.025], [2.716, 5.594, 5.681], [6.854, 4.629, 5.963], [5.634, 1.477, 6.329], [7.288, 1.22, 8.521], [6.342, 0.757, 12.534], [9.772, 1.103, 6.468], [0.553, 0.689, 11.088], [5.046, 8.304, 6.909], [3.22, 8.6, 8.639], [7.445, 5.282, 10.683], [7.688, 6.6, 9.74], [6.85, 6.189, 6.472], [1.727, 8.871, 9.291], [0.929, 5.877, 7.696], [10.278, 2.436, 5.669], [4.681, 7.874, 12.744], [7.044, 1.832, 7.024], [4.237, 1.502, 22.16], [3.045, 3.205, 23.839], [5.478, 1.679, 20.467], [1.796, 6.697, 25.426], [5.899, 4.952, 25.849], [1.666, 5.038, 21.971], [2.95, 10.389, 21.748], [0.65, 4.948, 25.852], [1.797, 3.199, 25.425], [1.737, 1.544, 21.879], [8.294, 3.199, 23.84], [4.211, 4.959, 22.158], [6.852, 8.495, 21.997], [9.708, 8.447, 24.321], [7.046, 3.2, 25.426], [1.4, 7.106, 20.666], [2.787, 3.279, 21.68], [0.652, 8.448, 25.846], [4.459, 8.451, 24.321], [5.573, 10.201, 24.036], [3.886, 3.052, 20.031], [8.178, 3.039, 21.645], [1.088, 5.572, 18.587], [0.652, 1.45, 25.848], [8.293, 6.702, 23.839], [2.794, 0.859, 16.95], [9.154, 4.96, 21.958], [5.472, 8.489, 20.342], [3.092, 4.953, 25.798], [8.065, 6.86, 21.672], [0.322, 6.696, 24.036], [6.915, 1.472, 22.019], [1.248, 9.855, 20.925], [9.456, 1.388, 22.198], [7.928, 10.243, 21.745], [9.426, 8.388, 22.126], [0.324, 3.2, 24.035], [3.043, 10.199, 23.838], [3.956, 10.336, 19.997], [9.709, 4.948, 24.322], [6.526, 4.794, 14.867], [8.756, 5.906, 14.071], [0.195, 1.384, 20.468], [0.651, 8.364, 18.373], [8.343, 1.453, 25.797], [1.795, 10.198, 25.423], [10.43, 8.581, 20.252], [9.442, 9.645, 16.885], [1.12, 3.33, 20.281], [9.709, 1.45, 24.322], [5.901, 1.45, 25.851], [7.045, 6.7, 25.424], [0.332, 5.24, 20.46], [3.094, 8.45, 25.796], [3.075, 6.557, 21.775], [3.093, 1.451, 25.791], [6.639, 6.757, 20.239], [8.34, 4.951, 25.794], [4.459, 4.951, 24.322], [0.613, 0.929, 18.558], [8.344, 8.45, 25.798], [8.293, 10.201, 23.84], [4.328, 0.031, 17.872], [5.573, 3.2, 24.037], [3.044, 6.7, 23.839], [5.902, 8.452, 25.848], [9.175, 2.709, 19.968], [0.32, 10.199, 24.036], [6.59, 3.413, 20.489], [4.461, 1.45, 24.32], [7.047, 10.2, 25.427], [5.572, 6.702, 24.034], [9.213, 10.209, 20.147], [9.344, 6.756, 20.038], [7.318, 3.284, 12.53], [1.806, 3.312, 15.046], [8.419, 3.932, 14.433], [7.314, 2.084, 14.734], [6.481, 10.282, 20.257], [1.991, 3.134, 17.774], [4.836, 2.551, 13.631], [2.414, 7.156, 18.463], [3.686, 6.317, 17.103], [4.309, 9.456, 12.126], [5.374, 8.64, 18.304], [4.014, 8.476, 22.065], [3.138, 0.604, 14.294], [5.508, 1.574, 18.383], [0.971, 2.287, 11.182], [3.894, 6.94, 19.911], [5.457, 6.365, 12.687], [8.182, 1.277, 17.356], [6.591, 7.34, 15.966], [3.674, 4.824, 13.934], [9.029, 7.227, 17.032], [0.885, 10.098, 16.939], [6.911, 6.606, 14.118], [5.585, 4.928, 18.716], [4.702, 8.044, 16.304], [3.304, 7.17, 12.004], [7.786, 9.312, 11.856], [5.025, 10.034, 16.06]]}, "structure_after_r2SCAN": {"cell_angstrom": [10.5, 10.5, 31.0], "elements": "Si O Si O Si O Si Si O O O Si O Si O O O Si O O O O Si O Si O O O O Si O O O O O O Si Si Si Si Si O O O O O Si O O O O O O O O O Si O O O Si Si O O O Si O Si O O Si Si O O Hf Hf O O Hf O Hf O O O O Hf Hf O Hf O Hf O O Hf O O O O O Hf O Hf O O O O Hf O O O O Hf O O Hf O O Hf Hf O O Hf O Hf Hf O Hf O O O Hf O O O Hf O O O O O O Hf Hf O O O O O Zr O O Ra O Zr O O O O Ra O O O O Ra O Ra Ra Zr Zr Ra Zr O Zr O", "tags": "010100001111110111111101100110010010111010000111100000100001010011010010121221122121122112221112211121211111221211112211122212121221221222121222111111111111111111111111111111", "positions_angstrom": [[3.743, 9.258, 7.246], [4.252, 1.361, 10.835], [0.996, 9.025, 6.404], [9.894, 3.262, 13.428], [5.669, 6.847, 7.412], [3.729, 0.395, 7.459], [1.188, 6.043, 6.085], [9.689, 3.949, 5.853], [8.193, 7.89, 10.643], [4.33, 8.041, 14.272], [0.728, 7.739, 12.733], [8.709, 1.514, 9.304], [1.342, 7.617, 10.204], [1.452, 3.903, 10.79], [6.398, 7.084, 8.837], [0.932, 9.293, 14.875], [2.836, 9.255, 17.165], [7.203, 3.803, 10.891], [0.34, 4.369, 9.729], [0.327, 1.494, 15.338], [5.646, 3.6, 10.571], [8.306, 2.909, 10.069], [3.985, 4.706, 6.206], [0.772, 10.495, 12.48], [0.21, 3.014, 14.815], [5.349, 4.508, 5.28], [6.988, 3.467, 7.114], [6.419, 10.144, 10.476], [6.458, 8.678, 12.923], [10.188, 5.199, 8.519], [9.614, 4.097, 7.481], [9.442, 0.628, 10.555], [8.946, 6.193, 8.804], [3.477, 3.138, 6.445], [1.549, 5.295, 11.727], [4.702, 2.614, 8.526], [5.273, 0.23, 11.415], [0.276, 9.179, 13.418], [4.356, 2.8, 10.079], [4.295, 1.884, 7.142], [6.251, 2.344, 13.425], [2.595, 9.152, 6.096], [4.532, 5.652, 7.456], [8.241, 4.316, 5.148], [0.747, 9.041, 8.015], [2.994, 3.66, 10.304], [1.69, 6.984, 11.672], [1.52, 10.345, 10.053], [9.175, 9.26, 13.297], [8.18, 1.117, 6.11], [0.695, 7.567, 5.738], [9.844, 1.242, 8.119], [0.072, 10.287, 5.916], [0.232, 5.026, 5.267], [9.61, 3.809, 15.863], [2.716, 5.594, 5.681], [6.854, 4.629, 5.963], [5.634, 1.477, 6.329], [7.288, 1.22, 8.521], [6.25, 0.908, 12.597], [9.772, 1.103, 6.468], [0.58, 0.741, 11.049], [5.046, 8.304, 6.909], [3.22, 8.6, 8.639], [7.503, 5.361, 10.706], [7.707, 6.656, 9.742], [6.85, 6.189, 6.472], [1.73, 8.902, 9.291], [0.929, 5.877, 7.696], [10.278, 2.436, 5.669], [4.641, 8.016, 12.643], [7.044, 1.832, 7.024], [4.057, 2.032, 21.957], [2.849, 3.748, 23.629], [5.31, 2.24, 20.259], [1.6, 7.24, 25.215], [5.703, 5.495, 25.639], [1.484, 5.555, 21.749], [2.77, 10.912, 21.522], [0.454, 5.491, 25.642], [1.601, 3.743, 25.215], [1.566, 2.065, 21.635], [8.098, 3.742, 23.629], [4.013, 5.485, 21.985], [6.715, 9.045, 21.824], [9.512, 8.99, 24.111], [6.85, 3.743, 25.216], [1.219, 7.613, 20.461], [2.605, 3.807, 21.452], [0.456, 8.991, 25.636], [4.263, 8.995, 24.111], [5.377, 10.744, 23.826], [3.723, 3.591, 19.833], [7.996, 3.579, 21.432], [0.886, 6.081, 18.348], [0.456, 1.993, 25.638], [8.097, 7.246, 23.629], [2.706, 1.302, 16.79], [9.002, 5.491, 21.774], [5.323, 8.98, 20.208], [2.896, 5.496, 25.587], [7.919, 7.389, 21.474], [0.126, 7.239, 23.826], [6.75, 2.005, 21.811], [1.069, 10.363, 20.719], [9.295, 1.929, 21.989], [7.771, 10.783, 21.521], [9.274, 8.941, 21.912], [0.128, 3.743, 23.825], [2.847, 10.742, 23.628], [3.785, 10.833, 19.798], [9.513, 5.491, 24.112], [6.379, 5.019, 14.741], [8.629, 6.186, 14.103], [0.026, 1.921, 20.222], [0.593, 8.85, 18.192], [8.147, 1.996, 25.587], [1.599, 10.741, 25.212], [10.256, 9.104, 19.996], [9.381, 10.046, 16.75], [0.949, 3.859, 20.048], [9.513, 1.993, 24.111], [5.705, 1.993, 25.641], [6.849, 7.244, 25.214], [0.152, 5.763, 20.224], [2.898, 8.993, 25.586], [2.884, 7.075, 21.574], [2.897, 1.995, 25.58], [6.422, 7.226, 20.186], [8.144, 5.494, 25.584], [4.263, 5.494, 24.112], [0.452, 1.442, 18.331], [8.148, 8.994, 25.587], [8.097, 10.744, 23.63], [4.222, 0.491, 17.692], [5.377, 3.743, 23.827], [2.848, 7.243, 23.629], [5.706, 8.996, 25.638], [8.988, 3.234, 19.757], [0.124, 10.742, 23.825], [6.412, 3.967, 20.319], [4.265, 1.993, 24.11], [6.851, 10.743, 25.216], [5.376, 7.245, 23.824], [9.042, 10.745, 19.913], [9.164, 7.283, 19.816], [7.248, 3.394, 12.477], [1.685, 3.645, 14.831], [8.3, 4.174, 14.33], [7.193, 2.363, 14.725], [6.308, 10.804, 20.074], [1.977, 3.67, 17.562], [4.74, 2.803, 13.513], [2.302, 7.622, 18.287], [3.553, 6.695, 16.961], [4.302, 9.554, 12.004], [5.282, 9.079, 18.195], [3.843, 9.004, 21.891], [3.036, 0.88, 14.154], [5.358, 2.078, 18.196], [1.015, 2.326, 11.17], [3.744, 7.433, 19.75], [5.464, 6.578, 12.507], [8.019, 1.593, 17.293], [6.555, 7.55, 16.021], [3.647, 5.126, 14.013], [9.348, 7.518, 16.546], [0.772, 10.546, 16.778], [6.778, 6.862, 14.126], [5.555, 5.501, 18.444], [4.715, 8.429, 16.247], [3.202, 7.311, 12.048], [7.829, 9.424, 11.798], [4.979, 10.402, 15.916]]}, "run_times": ["melt and quench of 2 cells with the learned potential PET-MAD, 64 runs (174 atoms): 2,303 to 6,166 s each on 4 vCPUs (AMD EPYC, Intel Xeon).", "r²SCAN relaxation, 127 runs (174 atoms): 258 to 2,136 s each on 16 vCPUs (AMD EPYC, Intel Xeon).", "HSE06 single point, 4 runs (174 atoms): 678 to 1,135 s each on 16 vCPUs (AMD EPYC)."]}